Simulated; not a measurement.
{"material": "amorphous SiO₂/largely crystalline HfO₂ with an oxide layer of 75% Ba and 25% Ag", "family": "dipole layers between amorphous silica and largely crystalline hafnia", "design": {"dopant": "Ba", "codopant": "Ag", "share": 25}, "added_cations_1e14_per_cm2": {"Ag": 1.81, "Ba": 5.44}, "method": "Learned potentials made this structure. NEP89 quenched the two films, and PET-MAD relaxed them, and then, with every mass set to 25 u, melted the middle of the stack at 5000 K, held it at 3200 K for 4.5 ps, cooled it to 1400 K in 9 ps and then to 100 K, and relaxed it. r²SCAN at 500 eV (PAW, Γ point, dipole correction) then relaxed it for up to 12 steps, towards 0.12 eV/Å. Atoms tagged 0 stayed where the potentials put them, and those tagged 2 moved as one body. The undoped stacks' and crystalline oxides' values were calculated beforehand in the DFT code, with the same PAW files. A threshold shift is the vacuum step of a blank, which is the same stack with a layer of HfO₂, less this stack's.", "check_against_measurements": "This method missed its check: for six elements, differences between mean shifts were 0.32 V off, where 0.25 was allowed and predicting no change gives 0.44. That supports a large change's direction, and not its size. The other quantities are unchecked. No measured shift was compared for Ag. No measured shift was compared for Ba.", "limits": "There is no silicon channel, gate metal or fixed charge, and the layer was put at the interface by hand. The potentials have no explicit long-range electrostatics. PET-MAD's energies favour large dipoles more than r²SCAN's do, so it probably exaggerates differences between layers. The slab's free faces can set its gap. The melt's height is fixed by an assumed volume for each oxide, which the added thickness mostly repeats.", "note": "This is one small glass. Its step scatters from glass to glass by 0.6 to 1.2 V, depending on the layer, so only the mean of many is a prediction. A state's shares are as the DFT code divides it among the atoms, and another division would give other shares.", "zero_of_the_shifts": "The blank only adds HfO₂ to HfO₂, which should shift nothing, yet its vacuum step lies 0.26 ± 0.05 V from that of the stack with no layer, for an unknown cause. So the zero of these shifts is unsure by about that much, and those from the blank were mostly more negative than the measured ones.", "threshold_shift_of_all_cells_V": {"mean": -1.365, "standard_error": 0.095, "cells": 126, "mean_from_the_stack_with_no_layer": -1.102}, "r2SCAN": {"vacuum_step_hafnia_less_silica_eV": 0.185, "slab_gap_eV": 3.05, "highest_filled_state_shares": {"Si": 0.01, "O": 0.48, "Hf": 0.03, "Ag": 0.48, "Ba": 0.01}, "lowest_empty_state_shares": {"Si": 0.21, "O": 0.64, "Hf": 0.02, "Ag": 0.06, "Ba": 0.07}, "threshold_shift_V": -2.018, "largest_force_left_eV_per_angstrom": 1.908, "dopants": {"Ag": {"effective_coordination_number": 3.5, "oxygen_bond_angstrom": 2.279, "share_of_its_oxygens_on_Si": 0.5, "share_of_its_oxygens_on_Hf": 0.5}, "Ba": {"effective_coordination_number": 5.14, "oxygen_bond_angstrom": 2.711, "share_of_its_oxygens_on_Si": 0.8, "share_of_its_oxygens_on_Hf": 0.32}}, "Si_O_Si_bridges": 41, "oxygens_on_one_Si": 14, "O_O_bonds": 0}, "structure_from_the_learned_potentials": {"cell_angstrom": [10.5, 10.5, 30.0], "elements": "Si O O O O Si O Si O O O O O O O O Si O O O O Si Si O Si Si Si Si O O O O O O O O O Si O O O Si Si O O O Si O Si Si Si Si O O Si O O O O O O O Si Si O O Si Si O Si O O Hf O O O Hf O O Hf O Hf Hf Hf O O O Hf Hf Hf O O O O O O O O O O O Hf O Hf Hf O O O Hf Hf O Hf O Hf O O O O O Hf Hf O O O O O Hf O O O O Hf Hf O Hf O O O O O O O Hf Hf Ag Ba Ba O Ba O Ba Ba Ag O O O O O Ba", "tags": "111110011001101000000000011101110111111111001001100110110110101100000001212111111121211212121212122122221121111111212222212221112212211122221222111111111111111", "positions_angstrom": [[1.304, 9.475, 11.698], [5.515, 3.29, 9.446], [8.07, 0.041, 13.269], [1.344, 7.97, 11.089], [4.106, 0.161, 10.622], [8.188, 0.898, 7.102], [1.486, 5.811, 5.453], [4.787, 0.414, 12.157], [1.725, 5.613, 9.999], [5.612, 6.841, 7.449], [10.018, 4.666, 8.712], [8.213, 3.455, 9.913], [8.667, 6.624, 15.882], [2.063, 1.444, 8.073], [8.438, 8.997, 10.929], [3.98, 1.221, 6.124], [5.26, 0.381, 6.695], [0.76, 6.857, 7.768], [5.217, 0.581, 8.296], [10.128, 4.132, 6.206], [8.543, 2.496, 7.428], [6.962, 6.324, 8.248], [1.515, 7.2, 6.362], [6.756, 0.891, 6.29], [4.861, 9.972, 9.404], [1.866, 6.464, 11.431], [9.51, 2.64, 10.476], [7.602, 1.382, 12.479], [9.312, 0.175, 6.128], [3.921, 1.671, 12.67], [6.499, 4.23, 11.751], [0.788, 5.752, 12.442], [3.102, 7.544, 6.576], [10.366, 9.694, 12.441], [5.111, 9.529, 12.886], [2.326, 9.787, 12.859], [6.203, 9.286, 9.984], [10.422, 4.399, 12.75], [1.415, 0.016, 10.397], [10.38, 1.817, 9.369], [6.648, 5.643, 9.682], [7.326, 4.228, 13.176], [1.259, 4.335, 6.166], [4.125, 8.691, 8.711], [3.347, 6.457, 12.022], [7.865, 5.227, 7.382], [2.407, 1.551, 6.443], [8.419, 8.059, 13.522], [8.496, 8.08, 15.267], [0.943, 5.465, 8.589], [9.067, 4.085, 7.461], [7.724, 9.152, 9.446], [6.239, 1.129, 11.708], [0.387, 9.993, 7.992], [8.828, 9.281, 12.521], [7.518, 2.609, 13.561], [1.448, 0.438, 5.747], [8.835, 1.56, 11.456], [1.744, 7.211, 15.949], [7.754, 7.709, 8.681], [0.085, 3.487, 11.356], [8.077, 10.421, 8.447], [6.696, 4.032, 10.142], [2.767, 0.738, 17.293], [0.643, 8.482, 5.809], [5.111, 9.277, 6.37], [0.287, 9.986, 6.369], [4.492, 8.036, 7.254], [2.027, 2.975, 5.709], [0.948, 0.635, 8.993], [1.867, 4.512, 7.669], [8.832, 4.784, 12.853], [8.465, 9.71, 23.009], [6.255, 7.993, 18.844], [4.584, 9.703, 24.495], [6.021, 9.719, 20.699], [10.077, 0.81, 20.416], [8.666, 9.706, 20.918], [8.747, 8.029, 18.924], [2.301, 6.206, 19.317], [0.638, 9.69, 20.208], [4.735, 8.017, 20.359], [0.63, 0.949, 24.106], [0.73, 8.418, 16.968], [7.35, 0.961, 22.725], [8.721, 6.227, 20.892], [2.053, 2.226, 17.108], [5.882, 0.956, 24.119], [7.459, 6.293, 19.291], [3.222, 6.194, 23.014], [6.005, 6.254, 20.69], [1.775, 9.696, 24.533], [6.403, 4.526, 18.872], [4.584, 6.198, 24.496], [8.872, 0.772, 18.789], [1.776, 6.194, 24.533], [1.094, 4.53, 18.761], [7.029, 6.21, 24.547], [1.779, 2.695, 24.532], [0.796, 6.182, 20.762], [4.634, 4.454, 22.531], [0.632, 7.947, 24.11], [4.63, 0.951, 22.534], [0.631, 4.446, 24.109], [2.367, 2.927, 19.078], [7.916, 2.892, 17.109], [4.587, 2.706, 24.488], [5.94, 2.654, 20.531], [7.46, 2.671, 19.05], [10.172, 7.94, 20.38], [3.703, 0.361, 16.041], [4.795, 0.863, 20.391], [3.604, 4.544, 18.914], [10.136, 4.466, 20.346], [9.877, 0.961, 22.522], [3.441, 2.694, 20.83], [9.882, 7.955, 22.526], [4.634, 7.946, 22.537], [9.834, 9.71, 24.48], [5.881, 4.456, 24.121], [8.467, 6.21, 23.014], [3.505, 6.192, 20.94], [7.352, 7.958, 22.729], [7.03, 2.707, 24.541], [7.027, 9.708, 24.538], [8.923, 4.773, 18.827], [4.987, 4.467, 20.425], [3.571, 9.718, 20.918], [2.103, 0.946, 22.718], [9.836, 6.204, 24.488], [8.723, 2.763, 20.747], [8.465, 2.711, 23.01], [3.22, 9.697, 23.016], [9.847, 8.982, 15.616], [7.418, 9.66, 19.286], [3.451, 1.036, 18.754], [9.879, 4.458, 22.525], [2.108, 7.945, 22.724], [7.352, 4.463, 22.73], [2.104, 4.446, 22.719], [0.721, 2.491, 20.168], [9.838, 2.706, 24.482], [5.883, 7.954, 24.123], [3.22, 2.698, 23.011], [5.511, 9.883, 16.156], [3.412, 8.045, 14.335], [5.975, 7.11, 12.032], [0.687, 7.331, 18.596], [2.083, 1.549, 14.259], [6.477, 5.198, 14.097], [8.615, 0.878, 15.961], [10.289, 4.8, 16.494], [6.991, 4.53, 16.116], [6.31, 0.876, 18.778], [7.344, 9.037, 15.868], [1.548, 10.173, 17.26], [0.423, 3.608, 14.035], [3.482, 7.706, 18.828], [3.354, 2.944, 10.373]]}, "structure_after_r2SCAN": {"cell_angstrom": [10.5, 10.5, 30.0], "elements": "Si O O O O Si O Si O O O O O O O O Si O O O O Si Si O Si Si Si Si O O O O O O O O O Si O O O Si Si O O O Si O Si Si Si Si O O Si O O O O O O O Si Si O O Si Si O Si O O Hf O O O Hf O O Hf O Hf Hf Hf O O O Hf Hf Hf O O O O O O O O O O O Hf O Hf Hf O O O Hf Hf O Hf O Hf O O O O O Hf Hf O O O O O Hf O O O O Hf Hf O Hf O O O O O O O Hf Hf Ag Ba Ba O Ba O Ba Ba Ag O O O O O Ba", "tags": "111110011001101000000000011101110111111111001001100110110110101100000001212111111121211212121212122122221121111111212222212221112212211122221222111111111111111", "positions_angstrom": [[1.25, 9.499, 11.711], [5.404, 3.46, 9.222], [7.87, -0.072, 13.059], [1.313, 8.012, 11.073], [3.991, 0.15, 10.551], [8.188, 0.898, 7.102], [1.486, 5.811, 5.453], [4.628, 0.443, 12.086], [1.726, 5.648, 9.982], [5.612, 6.841, 7.449], [10.018, 4.666, 8.712], [8.13, 3.435, 9.797], [8.462, 6.756, 16.111], [2.063, 1.444, 8.073], [8.474, 8.909, 10.88], [3.98, 1.221, 6.124], [5.26, 0.381, 6.695], [0.76, 6.857, 7.768], [5.217, 0.581, 8.296], [10.128, 4.132, 6.206], [8.543, 2.496, 7.428], [6.962, 6.324, 8.248], [1.515, 7.2, 6.362], [6.756, 0.891, 6.29], [4.861, 9.972, 9.404], [1.798, 6.499, 11.428], [9.421, 2.613, 10.357], [7.48, 1.294, 12.284], [9.312, 0.175, 6.128], [3.772, 1.695, 12.618], [6.395, 4.129, 11.669], [0.59, 5.796, 12.293], [3.102, 7.544, 6.576], [10.295, 9.723, 12.436], [4.982, 9.582, 12.82], [2.232, 9.857, 12.879], [6.208, 9.313, 9.994], [10.335, 4.396, 12.593], [1.344, 0.054, 10.424], [10.338, 1.806, 9.28], [6.678, 5.68, 9.698], [7.231, 4.107, 13.075], [1.259, 4.335, 6.166], [4.125, 8.691, 8.711], [3.242, 6.412, 12.083], [7.865, 5.227, 7.382], [2.407, 1.551, 6.443], [8.427, 7.951, 13.484], [8.063, 8.039, 15.204], [0.943, 5.465, 8.589], [9.067, 4.085, 7.461], [7.718, 9.142, 9.443], [6.073, 1.169, 11.572], [0.387, 9.993, 7.992], [8.786, 9.182, 12.482], [7.418, 2.485, 13.423], [1.448, 0.438, 5.747], [8.739, 1.506, 11.309], [1.016, 7.518, 15.545], [7.754, 7.709, 8.681], [-0.012, 3.468, 11.233], [8.077, 10.421, 8.447], [6.618, 4.041, 10.051], [3.032, 0.702, 16.964], [0.643, 8.482, 5.809], [5.111, 9.277, 6.37], [0.287, 9.986, 6.369], [4.492, 8.036, 7.254], [2.027, 2.975, 5.709], [0.948, 0.635, 8.993], [1.867, 4.512, 7.669], [8.737, 4.682, 12.799], [8.997, 9.827, 22.604], [6.876, 8.147, 18.494], [5.116, 9.82, 24.09], [6.559, 9.856, 20.352], [10.575, 1.0, 20.056], [9.235, 9.784, 20.525], [9.428, 8.308, 18.366], [2.751, 6.317, 18.924], [1.152, 9.902, 19.762], [5.312, 8.096, 20.018], [1.162, 1.065, 23.701], [0.262, 8.686, 16.811], [7.882, 1.078, 22.321], [9.264, 6.405, 20.378], [2.393, 2.23, 16.782], [6.414, 1.073, 23.714], [7.953, 6.389, 18.798], [3.754, 6.311, 22.61], [6.559, 6.34, 20.224], [2.307, 9.813, 24.128], [6.808, 4.713, 18.371], [5.116, 6.314, 24.092], [9.25, 0.999, 18.518], [2.309, 6.31, 24.129], [1.524, 4.693, 18.335], [7.562, 6.326, 24.142], [2.311, 2.812, 24.128], [1.321, 6.299, 20.394], [5.166, 4.57, 22.126], [1.164, 8.063, 23.705], [5.162, 1.068, 22.129], [1.163, 4.563, 23.704], [2.809, 3.048, 18.647], [8.082, 2.866, 16.646], [5.119, 2.822, 24.083], [6.468, 2.764, 19.983], [8.04, 2.82, 18.586], [10.745, 8.114, 20.017], [4.181, 0.348, 15.874], [5.229, 0.946, 19.96], [4.059, 4.636, 18.478], [10.632, 4.579, 19.977], [10.409, 1.077, 22.117], [3.979, 2.798, 20.385], [10.414, 8.072, 22.121], [5.166, 8.062, 22.132], [10.366, 9.826, 24.075], [6.413, 4.573, 23.716], [9.0, 6.326, 22.61], [4.028, 6.307, 20.525], [7.884, 8.074, 22.324], [7.562, 2.824, 24.136], [7.559, 9.824, 24.134], [9.293, 4.644, 18.488], [5.459, 4.564, 19.979], [4.098, 9.779, 20.494], [2.636, 1.063, 22.313], [10.368, 6.321, 24.083], [9.26, 2.89, 20.424], [8.998, 2.827, 22.606], [3.752, 9.814, 22.611], [9.038, 9.319, 15.69], [7.954, 9.843, 18.939], [3.688, 1.019, 18.452], [10.411, 4.575, 22.12], [2.64, 8.062, 22.32], [7.884, 4.58, 22.326], [2.636, 4.562, 22.315], [1.238, 2.659, 19.821], [10.37, 2.823, 24.077], [6.415, 8.07, 23.719], [3.752, 2.814, 22.606], [5.312, 9.013, 17.055], [3.32, 8.413, 14.671], [5.819, 7.161, 12.287], [1.335, 7.641, 18.284], [1.841, 1.549, 14.221], [6.415, 5.046, 14.035], [6.961, 0.899, 15.463], [10.298, 4.882, 16.083], [6.654, 4.815, 16.162], [6.654, 0.847, 18.292], [6.55, 8.467, 15.218], [1.78, 10.166, 16.639], [0.442, 3.622, 13.837], [4.14, 7.692, 18.404], [3.378, 3.062, 10.485]]}, "run_times": ["melt and quench of 2 cells with the learned potential PET-MAD, 64 runs (159 atoms): 2,078 to 5,082 s each on 4 vCPUs (AMD EPYC, Intel Xeon).", "r²SCAN relaxation, 126 runs (159 atoms): 127 to 819 s each on 16 vCPUs (AMD EPYC, Intel Xeon).", "HSE06 single point, 4 runs (159 atoms): 568 to 1,014 s each on 16 vCPUs (AMD EPYC, Intel Xeon)."]}